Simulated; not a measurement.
{"title": "O• taking H from (*C)₃CH, on diamond(111), with one H on each top C atom", "sort": "abstraction by a radical", "process": "chemical etching, by neutral molecules or atoms in a vacuum, with no ions, light or solvent", "equation": "(*C)₃CH + O(g) → (*C)₃C• + OH(g)", "notation": "A star marks an atom that is bound to the rest of the solid, a dot a dangling bond, and (g) one molecule or atom in the gas.", "surface": "diamond(111), with one H on each top C atom.", "molecules": ["O, oxygen atom"], "series": [{"series": "A radical takes an atom from the surface (the surface: diamond(111), with one H on each top C atom; the site: 1; the bond: to H; the atom's end groups: H; the atom's bonds to the solid: 3)", "what_changes": "the etchant", "here": "O"}, {"series": "A radical takes an atom from the surface (the etchant: O; the atom's end groups: H; the atom's bonds to the solid: 3; the kind of bond: an end group's)", "what_changes": "the surface and its site", "here": "diamond(111), with one H on each top C atom; site 1; (*C)₃CH; bond to H"}], "method": {"slab": "The slab was cut from the bulk crystal, with 3 bilayers and an H-capped back. The lowest bilayer and its H are held. For this record DFT relaxed all but the 48 held atoms of the slab's 128 (C₉₆H₃₂), in a periodic cell of 10.06 by 10.06 Å at 120° (0.88 nm²) that is 22.5 Å high.", "dft": "Plane-wave PAW DFT, with a cutoff of 540 eV (around which the plane waves fade out), a 2×2 mesh of k-points shifted from Γ by 0.5 and 0.5 of a step, Gaussian smearing of 0.01 eV and a dipole correction. Each gas is one molecule in a box, at the same cutoff. Structures were converged on r²SCAN+rVV10's own forces, to 0.03 eV/Å unless a doubt says otherwise, by our optimiser, in which a learned potential only chooses the next point. Each energy is then a single point with a search for lower electronic states, magnetic ones included. The values in HSE06-D3(BJ), rev-vdW-DF2 and RPBE are such single points on r²SCAN+rVV10's structures, and not those methods' own minima or saddles. RPBE has no dispersion term, so can put a state that dispersion binds, as it does a large adsorbed molecule, far too high.", "search": "Paths were searched with the potential PET-MAD (PET-MAD-S 1.6, learned from r²SCAN without spin), with D3(BJ) added. From 1 choice of reacting atoms it relaxed 80 poses with the bonds half made, tried to climb from 0 of them to saddles, and drove the bonds from 10 other starts, and found 10 paths, repeats included. One of the lowest paths was then tried in DFT. A lower path, or another reaction altogether, may exist. Any barrier between the gas and the path's start wasn't searched for in DFT. Beside those counts, a second search from 20 new starts, with another learned potential, offered DFT one further path. The lowest product was also sought by a second search, from new starts.", "clusters": "A value “on a cluster” is the slab's in HSE06-D3(BJ), plus the named method's less HSE06-D3(BJ)'s on C4H10O, which is cut from each structure around the reacting atoms, with H on its 9 cut bonds. A gas is its own cluster. Those runs are the DFT code's, all-electron and scalar-relativistic, with the functionals in x2c-TZVPPall with added diffuse functions, and with no counterpoise correction. CCSD(T) is on restricted Hartree–Fock orbitals, with a frozen core and frozen natural orbitals, in x2c-TZVPPall, and MP2 adds the step to x2c-QZVPPall with diffuse functions, without extrapolating. Whatever the cluster leaves out, such as most of a molecule's binding by dispersion, stays the hybrid's.", "zero_point_terms": "They are harmonic, from the vibrations of 6 atoms at and around the reacting bonds, with all the others held.", "warnings": "The optimiser's points go through the program's interface for dynamics, which can warn of a trajectory's energy whenever the search jumps to an unrelated structure. A real change of electronic state at a given structure shows against its single point, and is then listed as a doubt."}, "known_errors": ["For five abstractions of H from silanes and germane by H or Br atoms in the gas, whose measured activation energies are 0.03 to 0.22 eV, r²SCAN+rVV10 and HSE06-D3(BJ) gave no barrier, and CCSD(T) on r²SCAN+rVV10's paths was 67% too low, so all missed our mark.", "In a random 44 steps with a whole barrier, a harder search from another seed moved that by a mean 0.04 eV (3%), and lowered no highest saddle by over 0.05 eV, but in two it found only a barrier 0.3 or 0.5 eV (5 or 48%) higher. Of eight with a partial or stray path, it lowered one by 1.05 eV (75% of those barriers' mean). Of 11 with no barrier, it gave a saddle in one. ", "Energies are electronic ones, extrapolated to no smearing, with no zero-point, thermal or entropy terms and no spin–orbit coupling. They hold for this slab and coverage, and the slab's size wasn't varied for this case."], "doubts": ["Semilocal DFT spreads an unpaired electron too widely, which usually lowers a radical's barriers, and can remove them.", "Some of these results are doubtful; see the notes after them."], "reacting_bonds": {"mechanism_searched": "The radical takes H from C, and leaves with it.", "site_and_mechanism": "directly", "bonds_to_form": ["O129–H113"], "bonds_to_break": ["C81–H113"]}, "outcome": "No barrier was found along this path. DFT followed it downhill to the reacted state. It starts 0.28 eV below the reactants apart, with the gas's nearest atom 2.6 Å from one of the surface's. The gas can also stay whole, as the adsorbed complex, and the barrier from that is unknown. The step's largest rise is from the path's end to the products apart.", "values": [{"quantity": "barrier from the path's start to its end", "definition": "No saddle was found, in r²SCAN+rVV10. The other methods didn't test that.", "eV": {"r²SCAN+rVV10": 0.0}}, {"quantity": "largest rise, with further reactions", "definition": "Each method's own largest rise from one state to a later one, between the reactants and the products, among the states that it calculated. In r²SCAN+rVV10 it's from the path's end to the products apart. It isn't that of the equation as written, since other bonds have changed too (in the path's end, C81–O129 formed).", "eV": {"r²SCAN+rVV10": 4.17, "CCSD(T) on a cluster": 4.43, "HSE06-D3(BJ)": 4.23, "rev-vdW-DF2": 4.4, "RPBE": 3.69, "ωB97M-V on a cluster": 4.43}, "agreement": "The slab's 3 methods with dispersion span 0.23 eV, or 6% of r²SCAN+rVV10's value.", "zero_point_term_to_add_eV": {"r²SCAN+rVV10": -0.2}}, {"quantity": "adsorption energy", "definition": "The energy of the adsorbed complex less that of the reactants apart. It's negative where the gas binds, before it reacts. Only places near the reacting sites were searched.", "eV": {"r²SCAN+rVV10": -0.41, "CCSD(T) on a cluster": null, "HSE06-D3(BJ)": -0.13, "rev-vdW-DF2": -0.64, "RPBE": -0.42, "ωB97M-V on a cluster": null}, "agreement": "The slab's 3 methods with dispersion agree on the sign, and span 0.51 eV, or 124% of r²SCAN+rVV10's value. RPBE, without dispersion, has the same sign as r²SCAN+rVV10.", "zero_point_term_to_add_eV": {"r²SCAN+rVV10": 0.0}}, {"quantity": "reaction energy", "definition": "The energy of the products apart less that of the reactants apart. It's negative where the step releases energy. The surface after was relaxed from this path's end, and may not be in its lowest form.", "eV": {"r²SCAN+rVV10": -0.32, "CCSD(T) on a cluster": null, "HSE06-D3(BJ)": -0.13, "rev-vdW-DF2": -0.29, "RPBE": -0.4, "ωB97M-V on a cluster": null}, "agreement": "The slab's 3 methods with dispersion agree on the sign, and span 0.19 eV, or 59% of r²SCAN+rVV10's value. RPBE, without dispersion, has the same sign as r²SCAN+rVV10.", "zero_point_term_to_add_eV": {"r²SCAN+rVV10": -0.11}}, {"quantity": "reaction energy before anything leaves, with further reactions", "definition": "The energy of the path's end less that of the reactants apart. It isn't that of the equation as written, since other bonds have changed too (in the path's end, C81–O129 formed).", "eV": {"r²SCAN+rVV10": -4.49, "CCSD(T) on a cluster": null, "HSE06-D3(BJ)": -4.36, "rev-vdW-DF2": -4.7, "RPBE": -4.09, "ωB97M-V on a cluster": null}, "agreement": "The slab's 3 methods with dispersion agree on the sign, and span 0.34 eV, or 8% of r²SCAN+rVV10's value. RPBE, without dispersion, has the same sign as r²SCAN+rVV10.", "zero_point_term_to_add_eV": {"r²SCAN+rVV10": 0.09}}, {"quantity": "desorption energy of what leaves, with further reactions", "definition": "The energy of the products apart less that of the path's end. It includes the surface's relaxation afterwards, and no barrier to it was searched for. It isn't that of the equation as written, since other bonds have changed too (in the path's end, C81–O129 formed).", "eV": {"r²SCAN+rVV10": 4.17, "CCSD(T) on a cluster": 4.43, "HSE06-D3(BJ)": 4.23, "rev-vdW-DF2": 4.4, "RPBE": 3.69, "ωB97M-V on a cluster": 4.43}, "agreement": "The slab's 3 methods with dispersion agree on the sign, and span 0.23 eV, or 6% of r²SCAN+rVV10's value. RPBE, without dispersion, has the same sign as r²SCAN+rVV10.", "zero_point_term_to_add_eV": {"r²SCAN+rVV10": -0.2}}], "notes": ["A separate search over sites and conformers found no product of this equation alone that lies more than 0.05 eV below this path's.", "CCSD(T) on a cluster gave no energy for the arriving gas and the adsorbed complex. A closed shell or a doublet on the cluster can't stand for the slab's spin.", "ωB97M-V on a cluster gave no energy for the arriving gas and the adsorbed complex. A closed shell or a doublet on the cluster can't stand for the slab's spin."], "states": {"about": "All of these are r²SCAN+rVV10's, unless a key names another method. An atom's number is its place in the cell, and a bonded neighbour is any atom within about 1.3 times the sum of the covalent radii, which at a saddle can be a mere contact. Energies count from the surface before the step, with any arriving gas far away. Stiff vibrations are the harmonic ones above 1300 cm⁻¹, of the atoms around the reacting bonds alone. Atoms' moments are Hirshfeld's. A slab's gap and edges are those of the whole thin slab at its k-points, surface states and underside included, so they aren't the material's own. Those points omit Γ, so they can overstate even the slab's gap, and serve only to compare states. Where a molecule has no bound empty level, its LUMO is a state of its box. The dipole is the whole cell's, and is positive where its positive end is on top.", "in_order": [{"state": "the surface before the step", "is": "a minimum", "lengths_Å": {"C81–H113": 1.1}, "stiff_vibrations_per_cm": [1312, 1316, 2922], "bonded_neighbours_Å": {"C81": "H113 1.10, C80 1.53, C65 1.53, C77 1.53", "H113": "C81 1.10"}, "bader_charges_e": {"C81": 0.02, "H113": -0.04}, "gap_eV": {"r²SCAN+rVV10": 3.38, "HSE06-D3(BJ)": 3.79}, "band_edges_from_the_vacuum_eV": {"r²SCAN+rVV10": {"highest_filled": -3.97, "lowest_empty": -0.59}, "HSE06-D3(BJ)": {"highest_filled": -4.4, "lowest_empty": -0.61}}, "dipole_e_Å": -0.02}, {"state": "the arriving gas", "is": "an atom of O", "bonded_neighbours_Å": {"O129": "none"}, "bader_charges_e": {"O129": 0.0}, "moments_muB": {"molecule": 2.0, "O129": 2.0}}, {"state": "the adsorbed complex", "is": "a minimum off the path, the lowest that was found with the gas whole, which may lie at another site", "energy_eV": -0.41, "lengths_Å": {"O129–H113": 2.02, "O129–H114": 2.14}, "stiff_vibrations_per_cm": [1306, 2862], "bonded_neighbours_Å": {"H113": "C81 1.11", "H114": "C82 1.10", "O129": "none"}, "bader_charges_e": {"H113": 0.04, "H114": 0.03, "O129": -0.35}, "moments_muB": {"cell": 2.0, "O129": 1.58}, "gap_eV": {"r²SCAN+rVV10": 0.01, "HSE06-D3(BJ)": 0.27}, "dipole_e_Å": -0.58}, {"state": "the path's start", "is": "no minimum, but the point from which DFT's free relaxation began, as the potential's search placed it", "energy_eV": -0.28, "lengths_Å": {"O129–H113": 2.61, "C81–H113": 1.1}}, {"state": "the path's end", "is": "a minimum", "energy_eV": -4.49, "lengths_Å": {"O129–H113": 0.96, "C81–H113": 1.96}, "stiff_vibrations_per_cm": [1341, 3793], "bonded_neighbours_Å": {"C81": "O129 1.44, C65 1.54, C77 1.54, C80 1.54", "H113": "O129 0.96", "O129": "H113 0.96, C81 1.44"}, "bader_charges_e": {"C81": 0.48, "H113": 0.55, "O129": -1.12}, "gap_eV": {"r²SCAN+rVV10": 3.41, "HSE06-D3(BJ)": 3.83}, "dipole_e_Å": -0.09, "other_bonds_since_the_reactants": "C81–O129 formed"}, {"state": "the surface after the step", "is": "a minimum", "bonded_neighbours_Å": {"C81": "C65 1.50, C77 1.50, C80 1.50"}, "bader_charges_e": {"C81": -0.09}, "moments_muB": {"cell": 1.0, "C81": 0.59}, "gap_eV": {"r²SCAN+rVV10": 2.29, "HSE06-D3(BJ)": 3.02}, "band_edges_from_the_vacuum_eV": {"r²SCAN+rVV10": {"highest_filled": -4.09, "lowest_empty": -1.81}, "HSE06-D3(BJ)": {"highest_filled": -4.49, "lowest_empty": -1.47}}, "dipole_e_Å": -0.09}, {"state": "the leaving gas", "is": "a molecule of HO", "lengths_Å": {"O129–H113": 0.97}, "stiff_vibrations_per_cm": [3715], "bonded_neighbours_Å": {"H113": "O129 0.97", "O129": "H113 0.97"}, "bader_charges_e": {"H113": 0.56, "O129": -0.56}, "moments_muB": {"molecule": 1.0, "O129": 0.96}, "homo_lumo_gap_eV": {"r²SCAN+rVV10": 2.34, "HSE06-D3(BJ)": 4.1}}]}, "structures": {"about": "Positions in Å of the reacting groups and the atoms that hold them, with the vacuum along +z. The minima and saddles are r²SCAN+rVV10's. The slab is periodic in its plane, so two bonded atoms may be printed a cell apart.", "the path's start": "C65 2.51 5.81 11.22; C77 0.00 5.81 11.22; C80 1.26 3.63 11.22; C81 1.26 5.08 11.71; H113 1.26 5.08 12.81; O129 1.26 5.13 15.42", "the path's end": "C65 2.52 5.81 11.22; C77 0.00 5.81 11.22; C80 1.26 3.63 11.22; C81 1.26 5.09 11.72; H113 0.53 4.75 13.50; O129 1.34 5.13 13.15"}, "notes_on_the_results": {"doubts": ["By the path's end, C81–O129 formed too. The equation doesn't show that, and the energies include it.", "The total spin changes between the path's start and the path's end. The crossing between the spin states wasn't calculated, and may lie higher or slow the step.", "In the adsorbed complex the gas has no covalent bond to the surface, but has taken 0.4 of an electron from it by Bader's charges, and the gap is only 0.01 eV. Semilocal DFT favours such a transfer, so that state is probably too low."]}, "run_times": ["search for the step's paths with the learned potential PET-MAD and D3(BJ) (129 atoms): 509 s on 16 vCPUs (AMD EPYC).", "starts for a second search with the learned potential PET-MAD and D3(BJ) (129 atoms): 292 s on 8 vCPUs (AMD EPYC).", "searches for saddles and their ends with a learned potential, and not DFT (129 atoms): 16 s on one shared H100.", "single points on a second search's paths with the learned potential PET-MAD and D3(BJ) (129 atoms): 44 s on 4 vCPUs (AMD EPYC).", "r²SCAN+rVV10 relaxation, with the learned potential PET-MAD choosing the steps, 5 runs (127 to 129 atoms): 96 to 4,220 s each on 16 vCPUs (AMD EPYC, Intel Xeon).", "r²SCAN+rVV10 single point, with a search for lower electronic states, 7 runs (127 to 129 atoms): 66 to 2,295 s each on 16 vCPUs (AMD EPYC, Intel Xeon).", "r²SCAN+rVV10 relaxation of a molecule in the DFT code, with the learned potential PET-MAD choosing the steps, 2 runs (1 to 2 atoms): 26 to 29 s each on 8 vCPUs (AMD EPYC).", "r²SCAN+rVV10 single point of a molecule in the DFT code, with a search for lower electronic states, 2 runs (1 to 2 atoms): 19 to 24 s each on 8 vCPUs (AMD EPYC).", "r²SCAN+rVV10 search for saddles and their ends in the DFT code, with the learned potential PET-MAD choosing the steps (129 atoms): 5,594 s on 16 vCPUs (Intel Xeon).", "search for the lowest product with the learned potential PET-MAD and D3(BJ) (129 atoms): 164 s on 16 vCPUs (AMD EPYC).", "first guesses at the step's saddles with the learned potential PET-MAD and D3(BJ) (129 atoms): 347 s on 16 vCPUs (Intel Xeon).", "relaxations with a learned potential, and not DFT (127 atoms): 10 s on one shared H100.", "checks of the proposed structures with the learned potential PET-MAD and D3(BJ) (129 atoms): 39 s on 8 vCPUs (AMD EPYC).", "rev-vdW-DF2 single point of a molecule in the DFT code, with a search for lower electronic states, 2 runs (1 to 2 atoms): 24 to 38 s each on 8 vCPUs (AMD EPYC).", "RPBE single point of a molecule in the DFT code, with a search for lower electronic states, 2 runs (1 to 2 atoms): 11 to 12 s each on 8 vCPUs (AMD EPYC).", "HSE06-D3(BJ) single point of a molecule in the DFT code, with a search for lower electronic states, 2 runs (1 to 2 atoms): 9 to 14 s each on 8 vCPUs (AMD EPYC).", "rev-vdW-DF2 single point, with a search for lower electronic states (128 atoms): 137 s on 16 vCPUs (AMD EPYC).", "RPBE single point, with a search for lower electronic states (128 atoms): 62 s on 16 vCPUs (Intel Xeon).", "HSE06-D3(BJ) single point, with a search for lower electronic states (128 atoms): 233 s on 16 vCPUs (AMD EPYC).", "rev-vdW-DF2 single points on 3 structures in the DFT code, with a search for lower electronic states (129 atoms): 335 s on 16 vCPUs (AMD EPYC).", "RPBE single points on 3 structures in the DFT code, with a search for lower electronic states (129 atoms): 269 s on 16 vCPUs (Intel Xeon).", "HSE06-D3(BJ) single points on 3 structures in the DFT code, with a search for lower electronic states (129 atoms): 60 s on one H100.", "r²SCAN+rVV10 force constants by finite differences in the DFT code, 4 runs (127 to 129 atoms): 366 to 1,021 s each on 16 vCPUs (AMD EPYC, Intel Xeon).", "r²SCAN+rVV10 force constants by finite differences in the DFT code, 2 runs (1 to 2 atoms): 36 to 70 s each on 8 vCPUs (AMD EPYC).", "single points of a molecule or a capped cluster in HSE06-D3(BJ), ωB97M-V, r²SCAN+rVV10, in a triple-zeta basis, in the DFT code, 4 runs (2 to 15 atoms): 2 to 17 s each on 8 vCPUs (AMD EPYC, Intel Xeon).", "CCSD(T) of a molecule or a capped cluster in a triple-zeta basis, with MP2 in a quadruple-zeta one, in the DFT code, 4 runs (2 to 15 atoms): 3 to 395 s each on 8 vCPUs (AMD EPYC, Intel Xeon)."]}